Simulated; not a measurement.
{"material": "Ti₅Si₃ on InAlP₂(001)", "family": "semiconductors under one contact", "design": {"semiconductor": "InAlP2", "face": "(001)", "contact": "Ti5Si3"}, "name": "Ti₅Si₃ on InAlP₂(001)", "semiconductor": "InAlP2", "semiconductor_face": "(001)", "contact": "Ti5Si3", "contact_structure": "Mn₅Si₃ type", "contact_space_group": "P6_3/mcm", "spin": "none, so any magnetic order is left out", "terminating_element": null, "segregated_element": null, "method": "Periodic cells of alternating semiconductor and contact, each with two interfaces and its own orientation of the contact, which takes the strain. The learned potential PET-MAD chose each cell's endings and arrangement. Our DFT code then relaxed all but the semiconductor's middle in r²SCAN (PAW, 480 eV). A barrier joins r²SCAN's Fermi level to the bulk's HSE06 band edges through the electrostatic potential in that middle, with spin–orbit coupling in the valence edge. It and the interface energy are means of the cell's two interfaces. The interface energy is against the bulk semiconductor and the strained contact, whose strain energy is the learned potential's, at the chemical potentials given, which are in the middle of any range that is left free, and against the pure element for any added atoms. That with no reservoir has each cell at the potentials that favour it least, of those that the two crystals allow with the difference between the two mixed elements held as given. A relaxation has settled once its forces are under 0.12 eV/Å and the next step promises under 0.03 eV, or once they are under 0.35 eV/Å and two steps have gained under 0.03 eV.", "check_against_measurements": {"summary": "The calculated electron barriers were compared with 84 published values, for cleanly laid metals and a few silicides on 16 semiconductors, and their difference between two semiconductors under one contact was 0.42 eV off (root mean square), or 0.38 eV without two partly finished cases. Diamond, SiC, GaN and ZnO were then set aside, as their barriers had been 0.6 to 1.2 eV off in separate checks of changing the contact, and on the other eleven it was 0.30 eV off, against 0.58 eV for predicting none, with barriers that were 0.16 eV too low on average, and nearly 0.4 eV on ZnS, ZnTe and CdTe. The difference between two contacts on one III–V crystal was worse than predicting none, and so was that between two nitrides or other such compounds on Si or Ge. On Ge, counting a later comparison, six of the seven contacts that were calculated under 0.35 eV measure 0.49 to 0.60. The ordered alloys, InAs, GaSb, AlSb, AlP, BP, BAs, BeTe, CdSe, the polar faces of CdS, compound contacts on any of these but Si and Ge, hole barriers, interface energies and the effect of changing the face are unchecked.", "properties": {"electron barrier": {"bar": "missed, with an error in a change of 0.42 eV, against a bar of 0.40 and 1.50 for predicting no change, once two partly finished cases are counted", "least_change_taken_as_resolved": "0.45 eV"}}, "failed": {"a barrier's change between two contacts on one III–V crystal": "an error in a change of 0.22 eV, against a bar of 0.40 and 0.17 for predicting no change", "a barrier's change between two nitrides or other such compounds on Si or Ge": "an error in a change of 0.36 eV, against a bar of 0.40 and 0.26 for predicting no change"}}, "notes": ["with one cell, the barrier is that of the arrangement found, and another search could give a different one", "every interface is clean and at 0 K; the search lets the outer 3 to 4 Å of each crystal mix, which for a reactive metal can take up most or all of the contact, as that may be only 11 Å thick", "the search is short and can miss the lowest arrangement, and the barriers have no image lowering or band bending", "the k-mesh is shifted to leave out the zone's centre, so states at a band's very edge aren't sampled; a negative barrier means that the Fermi level lies in the band, and its size is rough", "VASP supplied the band edges' small steps from the k-mesh to the true extrema, and the spin–orbit shift", "the two mixed elements' chemical potentials differ as the energies of formation of InP and AlP do, or as nearly as the contact allows", "InAlP₂ is an ordered crystal, which stands for the alloy with equal parts"], "caution": "Some of these results are doubtful; see the notes after them.", "electron_barrier_eV": 1.24, "hole_barrier_eV": 0.99, "hse06_band_gap_eV": 2.23, "interface_energy_J_per_m2": 0.24, "interface_energy_with_no_reservoir_J_per_m2": 0.87, "values_are": "means over the cells", "cells_without_a_result": 0, "barrier_standard_error_eV": 0.14, "barrier_standard_error_is": "from the 0.14 eV by which such a contact's cells usually scatter", "chemical_potentials_against_the_elements_eV": {"In": -0.36, "Al": -1.1, "P": -0.36, "Ti": -0.65, "Si": -1.08}, "cells": [{"contact_face": "(11-21)", "contact_strains_percent": [0.3, -1.6], "area_angstrom2": 80.5, "formula": "Al21In20P46Si24Ti47", "electron_barrier_eV": 1.24, "hole_barrier_eV": 0.99, "interface_energy_J_per_m2": 0.24, "rough_electron_barriers_at_the_semiconductors_upper_and_lower_faces_from_the_field_in_its_middle_eV": [1.14, 1.34], "k_mesh": [4, 4, 1], "largest_force_eV_per_angstrom": 0.082, "relaxation_settled": true, "thickest_mixed_layer_angstrom": 0.3, "contact_atoms": 71, "contact_atoms_over_3.6_angstrom_from_the_semiconductors": 38, "structure_from_the_learned_potential": {"lattice_angstrom": [[4.012, 8.024, 0.0], [-8.024, 4.012, 0.0], [1.927, 2.56, 37.741]], "species": ["Ti", "Ti", "Ti", "Ti", "Ti", "Ti", "Ti", "Si", "Si", "Si", "Ti", "Ti", "Si", "Si", "Si", "Ti", "Ti", "Ti", "Ti", "Ti", "Ti", "Ti", "P", "Ti", "P", "P", "P", "P", "In", "In", "In", "In", "In", "P", "P", "P", "P", "P", "Al", "Al", "Al", "Al", "Al", "P", "P", "P", "P", "P", "In", "In", "In", "In", "In", "P", "P", "P", "P", "P", "Al", "Al", "Al", "Al", "Al", "P", "P", "P", "P", "P", "In", "In", "In", "In", "In", "P", "P", "P", "P", "P", "Al", "Al", "Al", "Al", "Al", "P", "P", "P", "P", "P", "In", "In", "In", "In", "In", "P", "P", "P", "P", "P", "Al", "Al", "Al", "Al", "Al", "P", "P", "P", "P", "P", "Al", "P", "Ti", "Ti", "Ti", "Ti", "Ti", "Ti", "Ti", "Si", "Si", "Si", "Ti", "Ti", "Si", "Si", "Si", "Ti", "Ti", "Ti", "Ti", "Ti", "Ti", "Ti", "Ti", "Si", "Si", "Si", "Ti", "Ti", "Si", "Si", "Si", "Ti", "Ti", "Ti", "Ti", "Ti", "Ti", "Ti", "Ti", "Si", "Si", "Si", "Ti", "Ti", "Si", "Si", "Si", "Ti"], "cartesian_positions_angstrom": [[-3.119, 8.357, -15.836], [-0.182, 9.323, -15.822], [-5.189, 5.993, -15.827], [-1.164, 0.65, -15.785], [-2.172, 5.354, -15.788], [0.826, 6.332, -15.736], [0.184, 3.346, -15.002], [-5.499, 8.342, -14.7], [-2.279, 2.747, -14.688], [-6.993, 4.759, -14.416], [-4.5, 3.997, -14.354], [-4.518, 10.687, -14.284], [-2.007, 9.935, -14.188], [-3.495, 6.458, -13.944], [1.215, 8.002, -13.876], [-1.19, 7.376, -13.496], [-1.964, 4.536, -12.832], [-5.841, 6.305, -12.774], [-0.851, 1.322, -12.768], [1.338, 5.467, -12.752], [-3.837, 8.666, -12.636], [-3.744, 2.034, -12.625], [0.088, 3.474, -12.392], [-6.422, 3.414, -12.093], [-4.198, 4.371, -11.929], [3.225, 6.977, -11.802], [-1.664, 8.984, -11.636], [-5.356, 7.881, -10.98], [-1.991, 6.096, -10.316], [-2.062, 1.885, -10.107], [-6.071, 5.536, -9.825], [2.039, 5.919, -9.605], [-2.023, 10.495, -9.448], [-3.917, 5.987, -8.428], [-0.11, 2.005, -8.363], [-0.142, 6.067, -8.372], [-3.876, 2.018, -8.247], [-4.038, 10.022, -8.042], [-0.025, 4.021, -7.07], [-3.904, 4.058, -7.012], [-0.015, 8.027, -6.996], [-4.031, 7.91, -6.987], [-0.037, 0.078, -6.92], [-5.971, 4.035, -5.724], [1.969, 3.993, -5.722], [1.97, 8.024, -5.662], [-1.955, 4.021, -5.674], [-2.017, 8.011, -5.695], [-2.006, 10.03, -4.14], [-6.018, 6.018, -4.14], [2.006, 6.018, -4.14], [-2.006, 2.006, -4.14], [-2.006, 6.018, -4.14], [0.0, 10.03, -2.588], [-4.012, 6.018, -2.588], [-4.012, 10.03, -2.588], [0.0, 2.006, -2.588], [0.0, 6.018, -2.588], [-4.012, 4.012, -1.294], [-4.012, 8.024, -1.294], [0.0, 0.0, -1.294], [0.0, 4.012, -1.294], [0.0, 8.024, -1.294], [-6.018, 4.012, 0.0], [2.006, 4.012, 0.0], [2.006, 8.024, 0.0], [-2.006, 4.012, 0.0], [-2.006, 8.024, 0.0], [-2.006, 10.03, 1.552], [-6.018, 6.018, 1.552], [2.006, 6.018, 1.552], [-2.006, 2.006, 1.552], [-2.006, 6.018, 1.552], [0.0, 10.03, 3.104], [-4.012, 6.018, 3.104], [-4.012, 10.03, 3.104], [0.0, 2.006, 3.104], [0.0, 6.018, 3.104], [-4.012, 4.012, 4.398], [-4.012, 8.024, 4.398], [0.0, 0.0, 4.398], [0.0, 4.012, 4.398], [0.0, 8.024, 4.398], [-6.002, 4.058, 5.708], [2.004, 3.96, 5.732], [1.998, 7.968, 5.676], [-2.012, 4.017, 5.652], [-2.004, 8.044, 5.708], [-1.94, 1.989, 7.152], [-2.078, 6.006, 7.219], [-1.904, 10.081, 7.248], [1.934, 5.975, 7.276], [-6.031, 6.002, 7.379], [-3.976, 10.118, 8.704], [-3.857, 1.99, 8.778], [-0.127, 5.838, 8.807], [-0.088, 2.017, 8.878], [-3.986, 5.985, 8.936], [-0.041, 7.902, 9.942], [-3.809, 8.143, 9.999], [3.774, 8.005, 10.115], [-3.441, 3.902, 10.242], [-0.566, 3.933, 10.334], [-1.794, 9.011, 11.136], [1.796, 6.971, 11.419], [2.338, 4.702, 11.428], [-6.779, 4.704, 11.874], [-2.16, 6.213, 12.004], [-4.495, 5.554, 12.343], [-3.107, 1.657, 12.47], [0.932, 3.103, 12.7], [-2.166, 3.811, 12.686], [-3.458, 8.306, 12.757], [-5.267, 2.758, 12.784], [-0.302, 7.651, 12.815], [-1.046, 0.544, 13.001], [2.139, 5.733, 13.704], [-0.263, 5.073, 13.966], [-3.546, 10.578, 14.054], [-5.06, 7.134, 14.381], [-6.552, 5.014, 14.389], [-2.551, 6.385, 14.429], [-4.033, 4.212, 14.554], [-0.709, 2.35, 14.753], [-1.572, 8.752, 14.77], [-3.195, 1.695, 15.084], [0.129, 6.747, 15.852], [3.161, 7.739, 15.882], [-1.857, 4.398, 15.896], [-5.876, 3.064, 15.916], [1.144, 3.772, 15.956], [-3.925, 8.734, 15.98], [-4.546, 5.742, 16.638], [-2.256, 6.747, 16.989], [-6.983, 5.194, 16.97], [-3.685, 3.17, 17.295], [-1.19, 2.436, 17.39], [-1.226, 9.1, 17.382], [1.27, 8.364, 17.476], [-0.177, 4.801, 17.862], [-3.456, 10.379, 17.868], [2.116, 5.826, 18.187], [-3.585, 7.806, 18.909], [-6.551, 6.823, 18.906], [-0.551, 7.159, 18.92], [-0.555, 0.467, 18.918], [-5.547, 3.83, 18.928], [-2.59, 4.796, 18.934], [-3.225, 1.8, 19.653], [-0.936, 2.825, 19.993], [-1.664, 9.288, 19.975], [1.633, 7.286, 20.354], [-3.901, 10.548, 20.451], [0.085, 5.185, 20.452], [-5.451, 8.448, 20.537], [-6.88, 4.872, 20.87], [-2.15, 6.446, 20.839], [-4.58, 5.865, 21.189]]}, "structure_relaxed_in_r2scan": {"lattice_angstrom": [[4.012, 8.024, 0.0], [-8.024, 4.012, 0.0], [1.906, 2.605, 37.723]], "species": ["Ti", "Ti", "Ti", "Ti", "Ti", "Ti", "Ti", "Si", "Si", "Si", "Ti", "Ti", "Si", "Si", "Si", "Ti", "Ti", "Ti", "Ti", "Ti", "Ti", "Ti", "P", "Ti", "P", "P", "P", "P", "In", "In", "In", "In", "In", "P", "P", "P", "P", "P", "Al", "Al", "Al", "Al", "Al", "P", "P", "P", "P", "P", "In", "In", "In", "In", "In", "P", "P", "P", "P", "P", "Al", "Al", "Al", "Al", "Al", "P", "P", "P", "P", "P", "In", "In", "In", "In", "In", "P", "P", "P", "P", "P", "Al", "Al", "Al", "Al", "Al", "P", "P", "P", "P", "P", "In", "In", "In", "In", "In", "P", "P", "P", "P", "P", "Al", "Al", "Al", "Al", "Al", "P", "P", "P", "P", "P", "Al", "P", "Ti", "Ti", "Ti", "Ti", "Ti", "Ti", "Ti", "Si", "Si", "Si", "Ti", "Ti", "Si", "Si", "Si", "Ti", "Ti", "Ti", "Ti", "Ti", "Ti", "Ti", "Ti", "Si", "Si", "Si", "Ti", "Ti", "Si", "Si", "Si", "Ti", "Ti", "Ti", "Ti", "Ti", "Ti", "Ti", "Ti", "Si", "Si", "Si", "Ti", "Ti", "Si", "Si", "Si", "Ti"], "cartesian_positions_angstrom": [[-3.099, 8.354, -15.847], [-0.165, 9.327, -15.804], [-5.18, 5.983, -15.821], [-1.149, 0.647, -15.779], [-2.159, 5.33, -15.779], [0.847, 6.315, -15.742], [0.207, 3.349, -14.986], [-5.467, 8.324, -14.687], [-2.258, 2.736, -14.664], [-6.98, 4.749, -14.401], [-4.484, 4.012, -14.33], [-4.517, 10.69, -14.256], [-2.014, 9.953, -14.186], [-3.488, 6.483, -13.958], [1.235, 7.986, -13.876], [-1.186, 7.416, -13.536], [-1.959, 4.565, -12.854], [-5.794, 6.29, -12.765], [-0.842, 1.331, -12.753], [1.333, 5.488, -12.759], [-3.795, 8.662, -12.587], [-3.733, 2.007, -12.619], [0.106, 3.475, -12.401], [-6.426, 3.414, -12.069], [-4.177, 4.328, -11.884], [3.226, 6.951, -11.773], [-1.622, 8.95, -11.596], [-5.394, 7.891, -10.996], [-1.998, 6.15, -10.333], [-2.056, 1.855, -10.099], [-6.104, 5.507, -9.853], [2.018, 5.947, -9.622], [-2.041, 10.488, -9.438], [-3.941, 5.993, -8.447], [-0.109, 1.992, -8.357], [-0.157, 6.07, -8.385], [-3.889, 2.019, -8.249], [-4.062, 10.018, -8.044], [-0.029, 4.022, -7.067], [-3.913, 4.066, -7.02], [-0.028, 8.024, -6.996], [-4.035, 7.902, -6.99], [-0.046, 0.07, -6.911], [-5.975, 4.031, -5.723], [1.966, 3.995, -5.718], [1.957, 8.025, -5.661], [-1.965, 4.023, -5.677], [-2.026, 8.014, -5.694], [-2.006, 10.03, -4.14], [-6.018, 6.018, -4.14], [2.006, 6.018, -4.14], [-2.006, 2.006, -4.14], [-2.006, 6.018, -4.14], [0.0, 10.03, -2.588], [-4.012, 6.018, -2.588], [-4.012, 10.03, -2.588], [0.0, 2.006, -2.588], [0.0, 6.018, -2.588], [-4.012, 4.012, -1.294], [-4.012, 8.024, -1.294], [0.0, 0.0, -1.294], [0.0, 4.012, -1.294], [0.0, 8.024, -1.294], [-6.018, 4.012, 0.0], [2.006, 4.012, 0.0], [2.006, 8.024, 0.0], [-2.006, 4.012, 0.0], [-2.006, 8.024, 0.0], [-2.006, 10.03, 1.552], [-6.018, 6.018, 1.552], [2.006, 6.018, 1.552], [-2.006, 2.006, 1.552], [-2.006, 6.018, 1.552], [0.0, 10.03, 3.104], [-4.012, 6.018, 3.104], [-4.012, 10.03, 3.104], [0.0, 2.006, 3.104], [0.0, 6.018, 3.104], [-4.012, 4.012, 4.398], [-4.012, 8.024, 4.398], [0.0, 0.0, 4.398], [0.0, 4.012, 4.398], [0.0, 8.024, 4.398], [-6.007, 4.056, 5.708], [2.001, 3.963, 5.73], [1.999, 7.972, 5.681], [-2.011, 4.014, 5.662], [-2.006, 8.041, 5.707], [-1.952, 1.987, 7.158], [-2.076, 6.008, 7.218], [-1.908, 10.078, 7.237], [1.928, 5.974, 7.264], [-6.037, 5.999, 7.366], [-3.984, 10.11, 8.702], [-3.875, 1.977, 8.782], [-0.123, 5.848, 8.812], [-0.091, 1.993, 8.878], [-4.0, 5.98, 8.921], [-0.045, 7.898, 9.973], [-3.82, 8.123, 9.981], [3.785, 7.989, 10.121], [-3.45, 3.894, 10.227], [-0.543, 3.917, 10.324], [-1.822, 9.052, 11.122], [1.793, 6.961, 11.419], [2.333, 4.721, 11.432], [-6.757, 4.752, 11.864], [-2.185, 6.246, 11.99], [-4.484, 5.568, 12.339], [-3.067, 1.628, 12.45], [0.985, 3.13, 12.72], [-2.188, 3.814, 12.698], [-3.491, 8.305, 12.73], [-5.271, 2.751, 12.785], [-0.308, 7.63, 12.826], [-1.001, 0.509, 13.001], [2.153, 5.704, 13.769], [-0.267, 5.071, 13.971], [-3.524, 10.56, 14.067], [-5.035, 7.114, 14.401], [-6.555, 5.008, 14.398], [-2.53, 6.394, 14.45], [-4.034, 4.228, 14.555], [-0.722, 2.372, 14.717], [-1.587, 8.782, 14.738], [-3.194, 1.664, 15.052], [0.129, 6.746, 15.857], [3.167, 7.762, 15.876], [-1.852, 4.392, 15.89], [-5.866, 3.064, 15.913], [1.14, 3.757, 15.948], [-3.918, 8.726, 15.989], [-4.541, 5.735, 16.645], [-2.264, 6.733, 17.016], [-6.97, 5.202, 16.983], [-3.679, 3.164, 17.288], [-1.181, 2.441, 17.389], [-1.237, 9.091, 17.365], [1.27, 8.379, 17.446], [-0.176, 4.81, 17.85], [-3.453, 10.388, 17.863], [2.11, 5.859, 18.179], [-3.588, 7.823, 18.916], [-6.559, 6.841, 18.91], [-0.541, 7.178, 18.917], [-0.567, 0.482, 18.915], [-5.551, 3.844, 18.915], [-2.585, 4.799, 18.929], [-3.218, 1.788, 19.632], [-0.946, 2.838, 20.001], [-1.663, 9.309, 19.965], [1.635, 7.291, 20.37], [-3.897, 10.574, 20.438], [0.071, 5.206, 20.436], [-5.46, 8.482, 20.529], [-6.878, 4.9, 20.859], [-2.16, 6.464, 20.834], [-4.591, 5.91, 21.179]]}}], "notes_on_the_results": {"notes": ["in cell 1 the two interfaces together are rich in the semiconductor's anions, as the search could choose among a face's endings and add atoms; a real contact with fewer to draw on could have another barrier", "the search could add or remove atoms at the chemical potentials given, as if from a reservoir, and the interface energy includes what that gained; had the two crystals been their only source, with pure elements left over or the alloy's proportions shifted, the same cells would give 0.87 J/m², or less if those elements reacted in turn", "along (001) this ordered alloy is a stack of pure planes, and the search tried only three of each face's four endings, so which parent compound's layer meets the contact, and a surplus of up to a plane, may come from that limit or from only a slight preference"]}, "run_times": ["structure search with the learned potential PET-MAD (158 atoms): 768 s on 16 vCPUs (AMD EPYC).", "r²SCAN relaxation in our DFT code (158 atoms): 130 s on 16 vCPUs (AMD EPYC).", "r²SCAN single point in our DFT code (158 atoms): 1,100 s on 16 vCPUs (AMD EPYC)."]}